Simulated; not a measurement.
{"formula": "TlZnVF6", "space_group": "Imma", "property": "effective masses", "method": {"name": "r²SCAN+U without spin–orbit coupling or phonons, as the bare bands' conductivity masses, averaged over each edge's carriers at 300 K", "program": "The DFT code and BoltzTraP2 26.3.1"}, "notes": ["A carrier's mass is the harmonic mean over directions.", "The distance to the next band is the least at one k-point, among the states within 0.1 eV of the edge.", "The moments are held in their order, which a real crystal may have lost at 300 K. Another order, even of nearly the same energy, can halve or double a heavy mass.", "Values are capped at 50 mₑ. A heavier mass is only rough, and the interpolation's noise can make it far too light.", "These masses can depend strongly on the U, and with the same U two codes differed by a quarter in one of our tests. Real carriers in such a crystal may hop as small polarons, which are left out.", "Coordinates of k are in the reciprocal axes of the conventional cell.", "The remaining notes are on the crystal's structure and ground state.", "In our tests on five chlorides and bromides, the gap in r²SCAN with a U was up to 1.5 eV too narrow. We have tested no fluoride, whose gap may be several eV too narrow.", "r²SCAN+U can choose the wrong magnetic order, or give one to a crystal that really has none."], "caution": "Some of these results are doubtful; see the notes after them.", "values": {"electron_mass_mₑ": "over 50", "electron_masses_by_direction_mₑ": {"along a": 38, "along c": "over 50", "along b": "over 50"}, "electron_density_of_states_mass_mₑ": 20, "effective_density_of_conduction_states_at_300_K_per_cm3": 2.3e+21, "conduction_bottom_at": "near k = (0, 0.25, 0.56)", "distance_to_the_next_conduction_band_of_its_spin_eV": 0.99, "hole_mass_mₑ": "over 50", "hole_masses_by_direction_mₑ": {"along c": 39, "along b": "over 50", "along a": "over 50"}, "hole_density_of_states_mass_mₑ": 24, "effective_density_of_valence_states_at_300_K_per_cm3": 2.9e+21, "valence_top_at": "Γ", "distance_to_the_next_valence_band_of_its_spin_eV": 0.02}, "structure": {"cell": {"a": 7.184, "b": 7.465, "c": 10.368}, "sites": [["Tl", "4e", 0, 0.25, 0.5876], ["Zn", "4c", 0.25, 0.25, 0.25], ["V", "4a", 0, 0, 0], ["F", "4e", 0, 0.25, 0.3295], ["F", "4e", 0, 0.25, 0.9367], ["F", "16j", 0.1927, 0.0507, 0.1222]], "relaxed_in": "r²SCAN+U (U = 1 eV on V)", "starting_structure": "a calculated one from the Alexandria database"}, "ground_state": {"method": "r²SCAN+U", "program": "dft", "energy_above_hull_meV_per_atom": 14, "magnetic_order": "antiferromagnetic"}, "notes_on_the_results": {"notes": ["Electrons, whose edge lies at a point near k = (0, 0.25, 0.56): 38.4 mₑ along a, 60 along c and 89 along b, with a harmonic mean of 56. Their density-of-states mass, with all bands and valleys, is 20.1 mₑ. At the edge's own wavevector, the next band of its spin lies 1.15 eV higher. Among the states within 0.1 eV of the edge, that vertical distance falls to about 0.99 eV.", "Holes, whose edge lies at Γ: 38.9 mₑ along c, 53 along b and 82 along a, with a harmonic mean of 53. Their density-of-states mass, with all bands and valleys, is 23.6 mₑ. At the edge's own wavevector, the next band of its spin lies 0.12 eV lower. Among the states within 0.1 eV of the edge, that vertical distance falls to about 0.02 eV.", "The gap of these bands, 1.85 eV, is well under HSE06's, 3.68, but HSE06 can overstate the gaps of such compounds, so either may be the nearer."], "on_the_method": {"known_error": "We have no test on magnets or on bands as narrow as its electrons' and holes', whose masses depend strongly on the functional and the U, and whose real carriers often hop as small polarons."}}, "run_times": {"this_property": ["r²SCAN+U single point with band energies, 5 runs (18 atoms, 144 k-points, spin-polarised): from 12 s (bands at 1 k-point) to 80 s (bands at 320 k-points) on 16 vCPUs, summing to 3.1 min.", "BoltzTraP2, band interpolation and Boltzmann transport (18 atoms, 6 bands, 57 irreducible k-points): 4 s on 4 vCPUs (AMD EPYC).", "Together these used 50 vCPU-minutes."]}}